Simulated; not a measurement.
{"formula": "NaVO2F2", "space_group": "P2_1", "property": "point defect", "of": {"defect": "Mg on Na's site"}, "method": {"name": "HSE06 supercell at one k-point, with the atoms held where r²SCAN left them after a search in PBEsol, and corrected for its size", "program": "VASP 6.6.1, with our DFT code for the band gap and the permittivities, and pydefect 0.10.1 for the correction"}, "notes": ["Charges from +1 to −1 were calculated, in a supercell of 72 atoms whose images lie 9.5 Å apart. There, at one mean-value k-point, away from Γ, VASP relaxed ten defect structures with PBEsol, and then, with r²SCAN, the best at each charge that the defect held. A relaxation stops, often at its first step in the second functional, once it is predicted to gain under 4 meV more in the first or 8 meV in the second, and that gain is counted. One that runs out of steps may have up to 50 meV left. The size correction (after Kumagai and Oba) uses a static permittivity of 6 to 23 by axis.", "Only the nearest neighbours are listed, so longer bonds may be left out.", "In such a compound of V, HSE06's gap may be too wide as well as too narrow, and the levels' depths err with it.", "The remaining notes are on the crystal's structure and ground state.", "In a chromate or an alkali metal's vanadate, the gap in r²SCAN can be too wide, as four were by 15 to 23% in our tests."], "caution": "Some of these results are doubtful; see the notes after them.", "structure": {"cell": {"a": 6.38, "b": 3.532, "c": 7.151, "beta": 109.55}, "sites": [["Na", "2a", 0.1294, 0, 0.2143], ["V", "2a", 0.3638, 0.0394, 0.7854], ["O", "2a", 0.2162, 0.0427, 0.5582], ["O", "2a", 0.4065, 0.5116, 0.8598], ["F", "2a", 0.1237, 0.9988, 0.8873], ["F", "2a", 0.3587, 0.4985, 0.2423]], "relaxed_in": "r²SCAN", "starting_structure": "a measured one from the Crystallography Open Database"}, "values": {"host_band_gap_eV": 3.86, "stable_charges": [1, 0], "further_charges_may_be_stable": true, "transition_levels": [{"charges": "+1/0", "above_valence_band_eV": 2.64, "below_conduction_band_eV": 1.22}]}, "ground_state": {"method": "r²SCAN", "program": "our DFT code", "energy_above_hull_meV_per_atom": 0, "magnetic_order": "none"}, "notes_on_the_results": {"notes": ["VASP then ran HSE06 on two of the defect's structures and on the perfect cell, with the atoms held. Those are the states that were stable in r²SCAN or might become so, and the hybrid hasn't tested any other charge. The valence-band top is the perfect cell's highest level, moved by r²SCAN's step from its k-point to the true top, and the gap of 3.9 eV is HSE06's by our DFT code.", "As the Fermi level rises through the gap, the defect's charge goes from +1 to 0. (+1/0) lies 2.64 eV above the valence-band top and 1.22 eV below the conduction-band bottom. No negative state was found to be stable in the gap (but no starting structure put a second electron into the first one's distortion).", "Counting from the valence-band top, the study from r²SCAN's energies, in the same gap, has (+1/0) at 2.69 eV. That study's energy at a charge of 0 isn't plain r²SCAN's, whose self-interaction tends to spread a carrier. The trapped electron's energy is taken from its orbital, as calculated in the same structure without that carrier.", "At a charge of +1, it has 5 F at 2.04 to 2.11 Å and 1 O at 2.14 Å, where Na had 5 F at 2.26 to 2.34 Å and 1 O at 2.34 Å. At a charge of 0, with one unpaired electron and 62% of the atoms' spin on one V, it has 5 F at 2.00 to 2.09 Å and 1 O at 2.14 Å, where Na had 5 F at 2.26 to 2.34 Å and 1 O at 2.34 Å.", "At a charge of 0, HSE06 leaves a force of 0.9 eV/Å, net of any in the perfect cell, on an atom, so that state might gain up to some tenths of an eV by relaxing. With self-interaction taken out, the study in r²SCAN traps an electron 1.17 eV from the conduction-band bottom, at a charge of 0. Methods can differ by half an eV or more on such a carrier, even on one structure.", "At a charge of −1 the extra electrons spread widely from each of the search's usual starting structures that settled in PBEsol, whose conduction band lies too low. So four distorted starting structures were relaxed again at a k-point where that band lies 0.07 eV higher. None gave a settled structure with those electrons localised in the gap. A DX centre isn't ruled out."], "on_the_method": {"known_error": "Twenty donors' levels were 0.13 eV from measured ones on average, but the eight deeper than 0.1 eV were 0.3 off and the worst 1.2."}}, "run_times": {"this_property": ["Our DFT code, r²SCAN single point (12 atoms, 60 k-points): 9 s on 4 vCPUs (AMD EPYC).", "Our DFT code, HSE06 single point with band energies (12 atoms, 60 k-points, bands at 4 k-points): 59 s on 16 vCPUs (AMD EPYC).", "Our DFT code, r²SCAN single point with band energies (12 atoms, 128 k-points, bands at 4 k-points): 13 s on 4 vCPUs (AMD EPYC).", "Our DFT code, r²SCAN DFPT Γ-point phonons, permittivity and Born charges with their ground state (12 atoms, 60 k-points, further k-points of its own for the field's response): 30 s on 16 vCPUs (AMD EPYC).", "pydefect, finite-size charge corrections, 16 runs: 2 to 5 s each on 4 vCPUs, summing to 51 s.", "Its runs, timed or not, include those on the perfect crystal, and the semilocal search for the defect's structures."]}}